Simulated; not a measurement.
{"formula": "YScIr2", "space_group": "Cmmm", "property": "optical response and colour of a metal", "method": {"name": "r²SCAN", "program": "dft", "known_error": "In our tests on 21 metals, its reflectance near 633 nm missed the measured one by 4 percentage points in the median, but by 19 to 28 in copper, TiN and AuAl₂, and in an earlier test by 38 in VN."}, "notes": ["The spectrum is that of independent particles, without local fields or spin–orbit coupling. The free electrons' damping isn't calculated, but taken as 0.1 eV. The transitions between bands are smeared by 0.1 eV, and their lifetimes, which would smooth peaks and dips, are left out.", "A reflectance is a flat surface's at normal incidence, and the colour is that of its mirror reflection in daylight. They and ε are means over polarisations. The film is free-standing and has that mean ε, and the sunlight is AM1.5G. The sphere is far smaller than the wavelength, and a value for a range is a mean over photon energy. The dip is the lowest clear local minimum from 390 to 750 nm, and its place is only rough.", "The lowest plasmon is taken as the first energy at which ε₁ rises through zero with an ε₂ under 2, or under 5 if that zero is sharp. The strongest peak of energy loss can lie far higher. Over 8 eV ε₁ often grazes zero, so the plasmon can be many eV wide, and another zero could have counted. Its energy hasn't been tested against measurement."], "caution": "The crystal's structure or ground state is in some doubt; see the notes after the results.", "values": {"unscreened_plasma_energy_of_free_electrons_eV": 4.79, "least_unscreened_plasma_energy_over_polarisations_eV": 4.19, "polarisation_of_plasmon_and_onset": "along b", "lowest_plasmon_eV": 12.54, "interband_onset_eV": null, "reflectance_percent": {"450 nm": 29, "550 nm": 51, "633 nm": 66, "650 nm": 68}, "permittivity_at_633_nm": {"ε1": -9.1, "ε2": 9.9}, "dip_in_reflectance": {"wavelength_nm": 440, "reflectance_percent": 29}, "interband_ε2": {"0.5 eV": 104, "0.75 eV": 81, "1 eV": 48, "1.25 eV": 30, "1.5 eV": 19, "2 eV": 9.1, "3 eV": 7.1, "5 eV": 14}, "plasmonic_quality_−ε1/ε2_at_633_nm": 0.93, "colour_CIELAB": {"L*": 77, "a*": 7, "b*": 26, "C*": 27}, "sunlight_absorbed_by_an_opaque_piece_percent": 36, "daylight_through_a_10_nm_film_percent": 47, "width_of_hyperbolic_range_eV": 0.0, "absorption_of_a_small_sphere_in_water_um2_per_um3": {"400 to 700 nm": 24, "700 to 1350 nm": 3.9}, "mean_interband_ε2_from_800_to_2500_nm": 53}, "structure": {"cell": {"a": 6.57, "b": 6.762, "c": 3.291}, "sites": [["Y", "2a", 0, 0, 0], ["Sc", "2b", 0.5, 0, 0], ["Ir", "4f", 0.25, 0.25, 0.5]], "relaxed_in": "r²SCAN", "starting_structure": "a calculated one from the Alexandria database"}, "ground_state": {"method": "r²SCAN", "program": "dft", "energy_above_hull_meV_per_atom": 62, "magnetic_order": "none"}, "notes_on_the_results": {"notes": ["The free electrons' plasma energy is 4.79 eV (4.2 along a, 5.7 along b and 4.3 along c). The plasmon is given for light polarised along b, where the crystal conducts best. That polarisation's ε₁ first rises through zero at 2.46 eV, but with an ε₂ of 4.9 that is too damped to count as a plasmon. With such a loss a zero counts only if its width is under a fifth of its energy, and this one's width is 0.59 eV. The lowest zero that is sharp, or has little loss, is the plasmon at 12.54 eV.", "Up to 8 eV, the mean ε₂ of the transitions between bands has a local peak of 18 at 4.6 eV. For light polarised along b, the ε₂ of the transitions between bands is already over 1 at 0.3 eV, the lowest energy that is looked at, so no onset is given. A clear window, in which it stays under 1 just above the plasmon, is looked for only where the plasmon lies under 5 eV.", "At 633 nm, depending on the polarisation, it reflects 64% along a, 69% along b and 66% along c, a contrast of 5 points.", "Between 0.5 and 5 eV, a small sphere of it in water absorbs with its most prominent peak at 2.32 eV, where its cross-section for each volume is 38 μm² per μm³ and ε is −2.5 + 5.0i for the polarisation that absorbs most. The sphere's plasmon needs ε₁ near −3.5 and a small ε₂.", "From 4.57 eV to 4.82 eV, ε₁ is negative for one polarisation and positive for another. But to count as hyperbolic it has to be larger in size than ε₂ in both, and no such range is 0.05 eV wide. Within that stretch it comes nearest at 4.65 eV, where ε is −2.1 + 18i along a, −1.2 + 18i along b and 1.8 + 16i along c.", "The remaining notes are on the crystal's structure and ground state.", "Another structure of this formula, one from Alexandria in space group P4/mmm, lies 34 meV per atom below the crystal."]}, "run_times": {"this_property": ["r²SCAN single point with independent-particle optics (4 atoms, 800 k-points, 200-point k-mesh for the optics, 73 bands, k·p interpolation between the k-points): 58 s on 4 vCPUs (Intel Xeon)."]}}